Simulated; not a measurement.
{"formula": "SiB3", "space_group": "Imma", "property": "core-level binding energy in X-ray photoemission", "of": {"line": "Si 2p3/2"}, "method": {"name": "HSE06 without the valence electrons' spin–orbit coupling, with a core electron taken out of one atom in a supercell of 96 atoms, and the valence electrons relaxed (ΔSCF)", "program": "dft", "known_error": "In our tests without moments, this calculation in HSE06 missed 25 measured lines of B to Ti by 0.45 eV on average, mostly on the low side."}, "notes": ["The hole leaves the supercell charged. The DFT code adds 0.19 eV for its periodic images, with the electrons' permittivity of 8.5 to 11.9 that it gives in r²SCAN.", "Counted from the valence band's top, an energy tells as much of that top as of the atom's charge, and a spectrum that is counted from the Fermi level would lie higher.", "The sites of Si are numbered as the structure lists them, and a value without a site is the mean over its atoms.", "The energies are the calculation's own, with no measured line to set their scale. In the supercell, the DFT code's search for a lower state of the electrons was off. Satellites, vibrations and surfaces are left out.", "The remaining notes are on the crystal's structure and ground state.", "The gap in r²SCAN is typically 20 to 30% too narrow, by our tests."], "structure": {"cell": {"a": 8.363, "b": 12.555, "c": 6.205}, "sites": [["Si", "8h", 0, 0.1545, 0.0025], ["Si", "8i", 0.2315, 0.25, 0.5637], ["B", "8h", 0, 0.0691, 0.7286], ["B", "8h", 0, 0.0744, 0.2764], ["B", "16j", 0.1107, 0.1126, 0.5027], ["B", "16j", 0.1749, 0.0016, 0.3447]], "relaxed_in": "r²SCAN", "starting_structure": "a calculated one from the Materials Project"}, "values": {"binding_energy_from_the_valence_band_top_eV": 98.13, "binding_energy_from_the_valence_band_top_by_site_eV": {"Si1": 98.41, "Si2": 97.86}, "counted_from": "the valence band's top"}, "ground_state": {"method": "r²SCAN", "program": "dft", "energy_above_hull_meV_per_atom": 0, "magnetic_order": "none"}, "notes_on_the_results": {"notes": ["The same calculation in plain r²SCAN gives a mean of 100.20 eV. Part of that difference is the core's own, and alike in all of the element's crystals."]}, "run_times": {"this_property": ["HSE06 single point (32 atoms, 48 k-points): 22 s on 16 vCPUs (AMD EPYC).", "r²SCAN DFPT permittivity and Born charges with their ground state (32 atoms, 72 k-points, further k-points of its own for the field's response): 21 s on 16 vCPUs (AMD EPYC).", "pydefect, image-charge correction: 1 s on 4 vCPUs (AMD EPYC).", "HSE06 ΔSCF core-level binding energy from a ground state and a spin-polarised core-hole run, 2 runs (96 atoms, 16 k-points): 34 to 44 min each on 32 vCPUs (Intel Xeon).", "r²SCAN single point (32 atoms, 48 k-points): 7 s on 4 vCPUs (AMD EPYC).", "r²SCAN ΔSCF core-level binding energy from a ground state and a spin-polarised core-hole run, 2 runs (96 atoms, 16 k-points): 95 s to 1.7 min each on 16 vCPUs (AMD EPYC).", "Together these used 42 vCPU-hours."]}}